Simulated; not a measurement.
{"formula": "Mg5PdAu2Sn2", "space_group": "P4/mbm", "property": "Bader charges", "method": {"name": "r²SCAN, with Bader's analysis of the density", "program": "our DFT code", "known_error": "In our tests on over 100 crystals, our DFT code's and VASP's mean charges of an element differed by 0.01 e in the median, and by about 0.3 e at most, in perchlorates, where our DFT code's match a calculation with all the electrons."}, "notes": ["Sites are numbered by element in the order of the structure's list, and are given only where an element's atoms differ by 0.05 e or more.", "A Bader charge is not an oxidation state: in a salt it's usually smaller, and in an alloy it also counts how the atoms share the space.", "Our own script averages the atoms' charges, and gives any maximum of the density on a bond between two like atoms of a non-metal or metalloid to those atoms.", "Electrons between the atoms, as in an electride, count as an atom's unless the density has a maximum there.", "The values leave out spin–orbit coupling."], "values": {"mean_charges_e": {"Mg": 1.54, "Pd": -2.56, "Au": -1.97, "Sn": -0.6}, "charges_of_unlike_sites_e": {"Mg1": 1.58, "Mg2": 1.53}, "mean_basin_volumes_Å3": {"Mg": 6.8, "Pd": 36.9, "Au": 33.2, "Sn": 32.9}}, "structure": {"cell": {"a": 11.402, "c": 3.122}, "sites": [["Mg", "2c", 0, 0.5, 0.5], ["Mg", "8j", 0.0327, 0.1942, 0.5], ["Pd", "2a", 0, 0, 0], ["Au", "4g", 0.3627, 0.8627, 0], ["Sn", "4g", 0.1857, 0.6857, 0]], "relaxed_in": "r²SCAN", "starting_structure": "a calculated one from the Alexandria database"}, "ground_state": {"method": "r²SCAN", "program": "our DFT code", "energy_above_hull_meV_per_atom": 110, "magnetic_order": "none"}, "run_times": {"this_property": ["Our DFT code, r²SCAN single point with Bader charges (20 atoms, 198 k-points): 34 s on 16 vCPUs (Intel Xeon)."]}}